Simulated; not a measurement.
{"formula": "Cu2GeS3", "space_group": "Imm2", "property": "phonon spectrum", "method": {"name": "harmonic phonons by finite displacements in r²SCAN", "program": "The DFT code for the forces and phonopy 4.13 for the dynamical matrices, with our own scripts for the force constants, their interpolation and the sums", "known_error": "In our tests on crystals that r²SCAN makes metals without moments, the entropy at 298 K was typically 2% from the measured one and at worst 13% too low (13 crystals), the highest optical frequency at Γ, without any longitudinal shift, typically 4% and at worst 14% (14), and the zone's boundary wasn't tested. Those tests had phonopy's usual interpolation, and not this one, which hasn't been tested against measurement. It's least sure for the softest sound waves, which it can make too stiff or too soft, and so for the displacements, above all in layers, chains or molecules."}, "notes": ["The force constants are from frozen waves at 5 distinct wavevectors, on a superlattice that is at least 7 Å across.", "The electrons are smeared by 0.15 eV, which weakens any anomaly that comes from the Fermi surface.", "On a superlattice under 10 Å across the displacements may be off by 5% or more, since it has few of the long waves on which they rest.", "The sums over the modes are given whether or not the crystal survives to each temperature, and leave out anharmonicity, thermal expansion and the electrons' part.", "The k-points can move a metal's low modes far: in our tests a denser mesh raised one by half in one metal, and made a large imaginary one real in another.", "An instability that the Fermi surface causes between the calculated wavevectors could be missed, as could a weak one to a uniform strain.", "The Debye temperature is that of a Debye spectrum with the same mean frequency, and can lie far from the usual one, which rests on the sound waves.", "Wavevectors q are in the reciprocal axes of the conventional cell. After ≡ comes the shortest equivalent one.", "The remaining notes are on the crystal's structure and ground state.", "r²SCAN puts Cu's and Ag's filled d levels too high, so such a compound's gap is typically 0.6 to 1.1 eV too narrow, and can close."], "caution": "Some of these results are doubtful; see the notes after them.", "values": {"has_imaginary_modes": false, "highest_frequency_cm-1": 408, "optical_frequencies_at_gamma_cm-1": [69, 96, 103, 110, 154, 159, 240, 257, 271, 275, 277, 278, 312, 376, 397], "frequencies_at_zone_boundary_cm-1": {"q = (0, 0, 1) ≡ (0, 1, 0)": [55, 59, 83, 83, 85, 89, 122, 140, 164, 245, 254, 264, 274, 276, 280, 318, 372, 408], "q = (0, 1/2, 1/2)": [63, 65, 69, 81, 86, 88, 126, 147, 161, 250, 256, 267, 276, 277, 282, 320, 377, 405], "q = (1/2, 0, 1/2)": [66, 69, 82, 98, 110, 113, 160, 161, 186, 251, 262, 282, 284, 299, 313, 323, 365, 402], "q = (1/2, 1/2, 0)": [72, 82, 87, 98, 103, 113, 156, 167, 180, 258, 265, 277, 289, 304, 316, 317, 368, 402]}, "dispersion_cm-1": {"(ζ, 0, 0)": {"ζ = 0": [0, 0, 0, 69, 96, 103, 110, 154, 159, 240, 257, 271, 275, 277, 278, 312, 376, 397], "ζ = 1/4*": [50, 59, 81, 98, 103, 106, 138, 158, 164, 255, 257, 278, 279, 293, 299, 307, 369, 399], "ζ = 1/2*": [70, 80, 88, 98, 103, 113, 156, 168, 180, 258, 264, 279, 289, 304, 316, 317, 366, 403], "ζ = 3/4*": [70, 81, 81, 83, 97, 121, 148, 153, 161, 256, 260, 275, 279, 290, 298, 310, 368, 406], "ζ = 1": [55, 59, 83, 83, 85, 89, 122, 140, 164, 245, 254, 264, 274, 276, 280, 318, 372, 408]}, "(0, ζ, 0)": {"ζ = 0": [0, 0, 0, 69, 96, 103, 110, 154, 159, 240, 257, 271, 275, 277, 278, 312, 376, 397], "ζ = 1/4*": [19, 26, 41, 68, 95, 101, 108, 153, 161, 241, 256, 269, 272, 278, 280, 313, 376, 398], "ζ = 1/2*": [35, 50, 66, 76, 93, 95, 104, 151, 162, 243, 254, 266, 270, 279, 281, 315, 375, 402], "ζ = 3/4*": [48, 63, 69, 87, 90, 92, 110, 146, 163, 244, 253, 264, 271, 280, 280, 317, 373, 406], "ζ = 1": [55, 59, 83, 83, 85, 89, 122, 140, 164, 245, 254, 264, 274, 276, 280, 318, 372, 408]}, "(0, 0, ζ)": {"ζ = 0": [0, 0, 0, 69, 96, 103, 110, 154, 159, 240, 257, 271, 275, 277, 278, 312, 376, 397], "ζ = 1/4*": [43, 51, 68, 74, 92, 96, 102, 152, 160, 249, 251, 270, 271, 274, 285, 321, 374, 400], "ζ = 1/2*": [64, 64, 72, 82, 83, 86, 124, 151, 159, 249, 256, 267, 275, 276, 289, 317, 375, 406], "ζ = 3/4*": [58, 61, 71, 75, 87, 89, 129, 150, 160, 250, 252, 264, 279, 281, 282, 310, 375, 408], "ζ = 1": [55, 59, 83, 83, 85, 89, 122, 140, 164, 245, 254, 264, 274, 276, 280, 318, 372, 408]}}, "density_of_states": {"bin_width_cm-1": 25, "percent_of_modes": [0, 1, 10, 14, 9, 3, 11, 1, 0, 1, 14, 14, 10, 0, 5, 1, 5]}, "mean_frequency_cm-1": 206, "mean_frequency_by_element_cm-1": {"Cu": 120, "Ge": 188, "S": 270}, "debye_temperature_of_the_mean_frequency_K": 396, "widest_gap_cm-1": 54, "branch_groups": [{"branches": 9, "range_cm-1": [0, 186], "kinetic_energy_percent": {"Cu": 60, "Ge": 24, "S": 16}}, {"branches": 7, "range_cm-1": [240, 323], "kinetic_energy_percent": {"S": 86}}, {"branches": 1, "range_cm-1": [365, 377], "kinetic_energy_percent": {"S": 81, "Ge": 19}}, {"branches": 1, "range_cm-1": [397, 408], "kinetic_energy_percent": {"S": 69, "Ge": 31}}], "zero_point_energy_meV_per_atom": 38.4, "vibrational_free_energy_meV_per_atom": {"50 K": 38, "100 K": 34, "200 K": 18, "298 K": -9, "600 K": -133, "1000 K": -356}, "vibrational_entropy_J_per_K_mol_atoms": {"50 K": 3.3, "100 K": 10.0, "200 K": 21.8, "298 K": 30.4, "600 K": 47.0, "1000 K": 59.5}, "isochoric_heat_capacity_J_per_K_mol_atoms": {"50 K": 6.4, "100 K": 13.4, "200 K": 20.3, "298 K": 22.6, "600 K": 24.3, "1000 K": 24.7}, "isochoric_specific_heat_at_298_K_J_per_g_K": 0.458, "mean_on_site_force_constant_N_per_m": {"Cu": 69, "Ge": 201, "S": 151}, "rms_displacement_along_one_axis_at_298_K_Å": {"Cu": 0.118, "Ge": 0.086, "S": 0.091}, "rms_displacement_along_one_axis_at_0_K_Å": {"Cu": 0.052, "Ge": 0.041, "S": 0.05}, "rms_displacement_by_axis_at_298_K_Å": {"Cu": {"a": 0.117, "b": 0.117, "c": 0.12}, "Ge": {"a": 0.086, "b": 0.083, "c": 0.088}, "S": {"a": 0.094, "b": 0.088, "c": 0.09}}}, "measured": ["Measured on Cu2GeS3 (Cc): Debye temperature 254 K (300 K).", "Measured on Cu2GeS3 (high-temperature, F-43m): heat capacity 151 J/(mol K) (300 K).", "Measured on Cu2GeS3 (Cc): standard entropy 190.3 J/(mol K) (298 K, EMF with Cu4RbCl3I2 solid electrolyte).", "Measured on Cu2GeS3 (Cc): standard entropy 189 J/(mol K) (298 K, EMF).", "Measured on Cu2GeS3 (Cc): standard entropy 189 J/(mol K), or 31.5 J/(K·mol of atoms) (298 K, EMF)."], "structure": {"cell": {"a": 3.748, "b": 11.104, "c": 5.277}, "sites": [["Cu", "4d", 0, 0.3334, 0], ["Ge", "2a", 0, 0, 0.0305], ["S", "2b", 0, 0.5, 0.2591], ["S", "4d", 0, 0.1678, 0.2563]], "relaxed_in": "r²SCAN", "starting_structure": "a calculated one from the Materials Project"}, "ground_state": {"method": "r²SCAN", "program": "dft", "energy_above_hull_meV_per_atom": 11, "magnetic_order": "none"}, "notes_on_the_results": {"notes": ["For the interpolation, each force constant is shared among its pair's periodic images, with weights that fall as the seventh power of their distance, and the shares are then adjusted to meet Born and Huang's conditions of rotational invariance and zero stress. That leaves the modes at the superlattice's own wavevectors as they were calculated.", "The zone's boundary is listed only where a wave doubles the cell. The softest mode there has 50% of its kinetic energy on Cu, 26% on S and 24% on Ge, and moves the atoms mostly along a. Cu moves furthest.", "It's calculated as a metal, without LO–TO splitting, so if the real crystal has a gap, the top of each band of modes may be too low.", "The dispersion's lines are in the reciprocal axes of the conventional cell, and run from Γ up to the wave that doubles the primitive cell. A point with * is interpolated, which is least sure for the lowest branches, and can make a real mode imaginary, or an imaginary one real. On a superlattice under 10 Å across, a low mode with * can be off by half or more, as one was in our test of HfVGe."]}, "run_times": {"this_property": ["r²SCAN single point, 50 runs: from 13 s (6 atoms, 840 k-points) to 2.0 min (12 atoms, 420 k-points) on 16 vCPUs, summing to 28 min.", "phonopy, phonon spectrum and thermal properties from given force constants (6 atoms): 2 s on 4 vCPUs (AMD EPYC).", "phonopy, phonon spectrum and thermal properties from given force constants (6 atoms): 3 s on 1 vCPU (Intel Xeon).", "phonopy, phonon density of states from given force constants (6 atoms): 1 s on 1 vCPU (Intel Xeon).", "phonopy, phonon dispersion from given force constants (6 atoms): 1 s on 1 vCPU (Intel Xeon).", "Together these used 7.4 vCPU-hours."]}}